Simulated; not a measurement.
{"material": "Pm-3m RuAl(100) on Pnma IrSi(101)", "family": "joints between two conductors", "design": {"substrate": "IrSi", "film": "RuAl", "fit": 1}, "method": "One abrupt interface between two stoichiometric slabs in vacuum, at 0 K, with the film strained to the substrate. Each crystal was relaxed beforehand in r²SCAN+rVV10 in VASP. The learned potential PET-MAD ranked its faces and endings, and with D3 chose the arrangement, and but for a ferromagnet set the film's thinning and inner displacements and each slab's far face, which DFT holds as they are. r²SCAN+rVV10 in our DFT code (PAW, 480 eV, dipole correction) relaxed up to 6 Å on each side of the interface, and the same atoms of each slab alone, for up to three pairs of endings. The values are those of the pair with the highest work of separation less what its two cuts cost in the potential.", "check_against_measurements": {"summary": "The works were compared with published values for 30 pairs. The 6 pairs of solid elements, whose values rest on estimated surface energies, were 0.27 J/m² off (root mean square), but the 24 of a metal on a carbide, nitride or boride, mostly measured as liquid drops and then raised by 28% (the median by which the solid metals' calculated surface energies exceed their liquids' measured surface tensions), were 1.3 J/m² too high on average, and their differences hardly beat predicting none (1.15 against 1.26 J/m²). The work functions of 41 faces, nearly all of elements, were 0.31 eV off, and 0.11 eV too low on average. Works between other compounds, and the distance, are unchecked. About a fifth of the library was added after this comparison: most of its magnets, ordered alloys and semimetals, every crystal of over 24 atoms, and those with Pr, Nd or a noble gas.", "properties": {"work of separation": {"bar": "missed, with an error in a change of 1.18 J/m², against a bar of 0.45 and 1.44 for predicting no change", "least_change_taken_as_resolved": "1.45 J/m²"}, "contact potential": {"bar": "missed, with an error in a change of 0.41 eV, against a bar of 0.30 and 0.82 for predicting no change", "least_change_taken_as_resolved": "0.45 eV"}}}, "warnings": ["Nothing tests whether the two crystals would react, or whether this interface could be grown. Other faces, endings or oxygen contents can give very different values."], "caution": "Some of these results are doubtful; see the notes after them.", "substrate": {"formula": "IrSi", "space_group": "Pnma", "lattice_lengths_A": [5.529, 3.248, 6.244], "face": "(101)", "cells_in_the_ending": 1, "outer_planes_before_relaxing": "Si, Ir₂Si at 0.7 Å, Ir₂Si at 2.5 Å", "bare_work_function_eV": 5.23}, "film": {"formula": "RuAl", "space_group": "Pm-3m", "lattice_lengths_A": [2.979, 2.979, 2.979], "face": "(100)", "cells_in_the_ending": 1, "outer_planes_before_relaxing": "Ru, Al at 1.5 Å, Ru at 3.0 Å", "bare_work_function_eV": 4.49}, "fit": "9 cells of RuAl(100) on 3 of IrSi(101), with [010] along [1-1-1], in 81.3 Å² and 144 atoms; the film is strained by +4.1% and −2.2% in the plane and −0.3% along its normal", "values": {"work_of_separation_J_per_m2": 5.21, "shortest_distance_across_A": 2.23, "contact_potential_eV": -0.73}, "standard_errors": {}, "definitions": {"work_of_separation_J_per_m2": "The energy to part the interface into two relaxed slabs, with the film still strained.", "shortest_distance_across_A": "The shortest distance between an atom of the substrate and one of the film.", "contact_potential_eV": "The film's work function less the substrate's, on the bare faces that join."}, "search": ["the learned potential PET-MAD, with D3's dispersion, relaxed 32 placings of 2 pairs of endings, and has a work of separation of 5.24 J/m² for this one", "IrSi ends, before relaxing and in one cell of its face, in Si, Ir₂Si at 0.7 Å, Ir₂Si at 2.5 Å", "RuAl ends, before relaxing and in one cell of its face, in Ru, Al at 1.5 Å, Ru at 3.0 Å"], "other_endings": [], "bonding": "shortest distance across 2.23 Å (Ru–Si, the film's atom first); contacts within 1.17 times their covalent radii and 0.7 Å of both atoms' shortest: Ru–Si 25.8 per nm² at 2.23–2.87 Å, Ru–Ir 22.2 per nm² at 2.56–3.11 Å", "structure": {"cell_A": [[3.248, 8.34, 0.0], [-9.743, 0.0, 0.0], [0.0, 0.0, 35.84]], "symbols": "Si Si Ir Ir Ir Ir Si Si Si Si Ir Ir Ir Ir Si Si Si Si Ir Ir Ir Ir Si Si Si Si Ir Ir Ir Ir Si Si Si Si Ir Ir Ir Ir Si Si Si Si Ir Ir Ir Ir Si Si Si Si Ir Ir Ir Ir Si Si Si Si Ir Ir Ir Ir Si Si Si Si Ir Ir Ir Ir Si Si Al Ru Al Ru Al Ru Al Ru Al Ru Al Ru Al Ru Al Ru Al Ru Al Ru Al Ru Al Ru Al Ru Al Ru Al Ru Al Ru Al Ru Al Ru Al Ru Al Ru Al Ru Al Ru Al Ru Al Ru Al Ru Al Ru Al Ru Al Ru Al Ru Al Ru Al Ru Al Ru Al Ru Al Ru Al Ru Al Ru", "substrate_atoms": 72, "positions_from_the_learned_potential_A": [[-5.69, 4.07, 6.53], [-5.69, 0.39, 6.96], [-4.06, 2.26, 7.12], [-5.69, 6.36, 7.26], [-4.06, 8.29, 8.82], [-5.69, 4.03, 8.9], [-4.06, 5.85, 8.96], [-4.06, 2.25, 9.54], [-5.69, 0.35, 10.54], [-5.68, 5.11, 11.06], [-4.06, 6.86, 11.24], [-5.68, 2.66, 11.29], [-4.18, 4.7, 13.02], [-5.67, 0.5, 12.98], [-4.05, 2.24, 13.16], [-4.06, 7.03, 13.88], [-5.75, 4.95, 14.83], [-5.56, 1.58, 15.2], [-3.92, 3.26, 15.4], [-5.95, 7.29, 15.47], [-3.96, 1.08, 17.24], [-5.68, 4.92, 17.28], [-4.85, 7.25, 17.9], [-3.39, 3.45, 17.79], [-2.44, 4.07, 6.53], [-2.44, 0.39, 6.96], [-0.82, 2.26, 7.12], [-2.44, 6.36, 7.26], [-0.82, 8.29, 8.82], [-2.44, 4.03, 8.9], [-0.81, 5.85, 8.96], [-0.81, 2.25, 9.54], [-2.44, 0.35, 10.54], [-2.43, 5.11, 11.06], [-0.81, 6.86, 11.24], [-2.44, 2.66, 11.29], [-0.73, 4.57, 12.93], [-2.45, 0.46, 12.95], [-0.79, 2.16, 13.19], [-0.75, 6.95, 13.59], [-2.4, 5.12, 14.48], [-2.43, 1.41, 15.2], [-0.75, 3.13, 15.44], [-2.16, 7.44, 15.36], [-1.2, 0.71, 17.12], [-2.24, 5.1, 16.8], [-1.58, 7.06, 17.76], [-0.23, 2.95, 17.88], [0.8, 4.07, 6.53], [-8.94, 0.39, 6.96], [-7.31, 2.26, 7.12], [0.81, 6.36, 7.26], [2.43, 8.29, 8.82], [0.81, 4.03, 8.9], [-7.31, 5.85, 8.96], [-7.31, 2.25, 9.54], [-8.93, 0.35, 10.54], [0.81, 5.11, 11.06], [2.44, 6.86, 11.24], [0.81, 2.66, 11.29], [-7.32, 4.6, 12.95], [-8.93, 0.39, 12.99], [-7.33, 2.18, 13.24], [2.38, 6.92, 13.63], [0.8, 4.98, 14.69], [-9.02, 1.34, 15.25], [-7.4, 3.21, 15.48], [0.8, 7.31, 15.33], [-7.25, 0.6, 16.62], [0.4, 5.21, 17.06], [2.23, 6.59, 17.23], [-6.87, 2.45, 17.87], [-4.02, 1.13, 29.31], [-2.03, 2.05, 28.06], [-4.02, 1.12, 26.5], [-2.03, 2.05, 25.06], [-4.02, 1.12, 23.59], [-2.03, 2.04, 22.11], [-4.03, 1.06, 20.63], [-2.13, 2.0, 19.17], [-6.9, 2.05, 29.31], [-4.92, 2.98, 28.06], [-6.9, 2.05, 26.5], [-4.92, 2.98, 25.06], [-6.91, 2.05, 23.59], [-4.93, 2.95, 22.12], [-7.0, 2.08, 20.66], [-5.05, 2.94, 19.21], [-0.05, 2.98, 29.31], [-7.81, 3.9, 28.06], [-0.05, 2.98, 26.5], [-7.81, 3.9, 25.06], [-0.05, 2.97, 23.59], [-7.82, 3.92, 22.11], [-0.04, 2.98, 20.65], [-7.86, 4.11, 19.04], [-1.85, 6.69, 29.31], [0.13, 7.61, 28.06], [-1.85, 6.68, 26.5], [0.13, 7.61, 25.06], [-1.85, 6.7, 23.59], [0.14, 7.62, 22.09], [-1.84, 6.72, 20.65], [0.38, 7.59, 18.94], [-4.74, 7.61, 29.31], [-6.0, 0.2, 28.06], [-4.74, 7.61, 26.5], [-6.0, 0.2, 25.06], [-4.73, 7.62, 23.59], [-6.0, 0.21, 22.09], [-4.66, 7.63, 20.66], [-6.0, 0.24, 19.1], [-1.13, 0.2, 29.31], [-8.89, 1.12, 28.06], [-1.13, 0.2, 26.5], [-8.89, 1.12, 25.06], [-1.13, 0.2, 23.6], [-8.89, 1.13, 22.08], [-1.08, 0.21, 20.67], [-8.86, 1.16, 19.0], [-2.94, 3.91, 29.31], [-0.95, 4.83, 28.06], [-2.93, 3.9, 26.5], [-0.95, 4.83, 25.06], [-2.94, 3.9, 23.59], [-0.96, 4.84, 22.12], [-2.94, 3.87, 20.74], [-0.99, 4.82, 19.22], [-5.82, 4.83, 29.31], [-3.84, 5.76, 28.06], [-5.82, 4.83, 26.5], [-3.84, 5.76, 25.06], [-5.82, 4.82, 23.59], [-3.83, 5.76, 22.11], [-5.8, 4.81, 20.7], [-3.75, 5.64, 19.13], [1.03, 5.76, 29.31], [-6.72, 6.68, 28.06], [1.04, 5.76, 26.5], [-6.73, 6.68, 25.06], [1.03, 5.76, 23.6], [-6.71, 6.69, 22.15], [1.0, 5.78, 20.7], [-6.59, 6.66, 19.32]], "relaxed_positions_A": [[-5.69, 4.07, 6.53], [-5.69, 0.39, 6.96], [-4.06, 2.26, 7.12], [-5.69, 6.36, 7.26], [-4.06, 8.29, 8.82], [-5.69, 4.03, 8.9], [-4.06, 5.85, 8.96], [-4.06, 2.25, 9.54], [-5.69, 0.35, 10.54], [-5.68, 5.11, 11.06], [-4.06, 6.86, 11.24], [-5.68, 2.66, 11.29], [-4.21, 4.66, 13.0], [-5.66, 0.38, 12.98], [-4.1, 2.24, 13.16], [-4.04, 6.95, 13.88], [-5.78, 5.05, 14.83], [-5.6, 1.36, 15.15], [-4.22, 3.25, 15.4], [-5.93, 7.31, 15.55], [-4.23, 1.1, 17.28], [-6.01, 4.95, 17.36], [-4.98, 7.33, 17.98], [-3.78, 3.59, 17.7], [-2.44, 4.07, 6.53], [-2.44, 0.39, 6.96], [-0.82, 2.26, 7.12], [-2.44, 6.36, 7.26], [-0.82, 8.29, 8.82], [-2.44, 4.03, 8.9], [-0.81, 5.85, 8.96], [-0.81, 2.25, 9.54], [-2.44, 0.35, 10.54], [-2.43, 5.11, 11.06], [-0.81, 6.86, 11.24], [-2.44, 2.66, 11.29], [-0.7, 4.54, 12.94], [-2.52, 0.47, 12.96], [-0.77, 2.09, 13.19], [-0.77, 6.88, 13.63], [-2.42, 4.99, 14.54], [-2.47, 1.54, 15.2], [-0.57, 3.1, 15.42], [-2.17, 7.29, 15.44], [-1.35, 0.86, 17.15], [-2.1, 4.87, 16.85], [-1.78, 6.93, 17.88], [-0.29, 3.01, 17.93], [0.8, 4.07, 6.53], [-8.94, 0.39, 6.96], [-7.31, 2.26, 7.12], [0.81, 6.36, 7.26], [2.43, 8.29, 8.82], [0.81, 4.03, 8.9], [-7.31, 5.85, 8.96], [-7.31, 2.25, 9.54], [-8.93, 0.35, 10.54], [0.81, 5.11, 11.06], [2.44, 6.86, 11.24], [0.81, 2.66, 11.29], [-7.3, 4.62, 12.96], [-8.83, 0.34, 12.99], [-7.29, 2.18, 13.19], [2.39, 6.97, 13.65], [0.83, 5.01, 14.72], [-8.88, 1.3, 15.22], [-7.3, 3.19, 15.41], [0.81, 7.32, 15.34], [-7.17, 0.65, 16.76], [0.57, 5.16, 17.14], [2.12, 6.87, 17.33], [-6.99, 2.6, 17.88], [-4.11, 1.18, 29.41], [-2.12, 2.1, 28.16], [-4.11, 1.18, 26.6], [-2.12, 2.1, 25.16], [-4.1, 1.17, 23.69], [-2.13, 2.09, 22.17], [-4.07, 1.11, 20.69], [-2.32, 2.18, 19.12], [-6.99, 2.1, 29.41], [-5.01, 3.03, 28.16], [-6.99, 2.1, 26.6], [-5.01, 3.03, 25.16], [-7.01, 2.1, 23.67], [-5.02, 2.99, 22.2], [-7.11, 2.09, 20.76], [-5.17, 2.95, 19.32], [-0.14, 3.03, 29.41], [-7.9, 3.95, 28.16], [-0.14, 3.03, 26.6], [-7.9, 3.95, 25.16], [-0.15, 3.02, 23.67], [-7.92, 3.97, 22.2], [-0.16, 3.01, 20.74], [-7.91, 4.12, 19.31], [-1.94, 6.74, 29.41], [0.04, 7.66, 28.16], [-1.94, 6.74, 26.6], [0.04, 7.66, 25.16], [-1.94, 6.74, 23.68], [0.05, 7.69, 22.19], [-1.93, 6.75, 20.74], [0.25, 7.65, 18.97], [-4.83, 7.66, 29.41], [-6.09, 0.25, 28.16], [-4.83, 7.66, 26.6], [-6.09, 0.25, 25.16], [-4.82, 7.67, 23.68], [-6.08, 0.25, 22.17], [-4.75, 7.66, 20.74], [-6.05, 0.24, 19.22], [-1.22, 0.25, 29.41], [-8.98, 1.17, 28.16], [-1.22, 0.25, 26.6], [-8.98, 1.17, 25.16], [-1.23, 0.26, 23.68], [-9.0, 1.17, 22.16], [-1.23, 0.3, 20.66], [-8.94, 1.18, 19.06], [-3.02, 3.96, 29.41], [-1.04, 4.88, 28.16], [-3.02, 3.96, 26.6], [-1.04, 4.88, 25.16], [-3.02, 3.94, 23.68], [-1.04, 4.89, 22.2], [-3.02, 3.95, 20.81], [-0.98, 4.9, 19.3], [-5.91, 4.88, 29.41], [-3.93, 5.81, 28.16], [-5.91, 4.88, 26.6], [-3.93, 5.81, 25.16], [-5.91, 4.88, 23.68], [-3.92, 5.8, 22.19], [-5.86, 4.85, 20.82], [-3.85, 5.66, 19.12], [0.95, 5.81, 29.41], [-6.81, 6.73, 28.16], [0.95, 5.81, 26.6], [-6.81, 6.73, 25.16], [0.94, 5.82, 23.69], [-6.81, 6.76, 22.22], [0.91, 5.89, 20.8], [-6.68, 6.68, 19.43]], "largest_force_eV_per_A": 0.058}, "notes_on_the_results": {"warnings": ["The interface has rearranged, moving an atom of Si in IrSi by 1.2 Å. The work includes that, and another search could end elsewhere."]}, "run_times": ["structure search with the learned potential PET-MAD and D3 (144 atoms): 249 s on 16 vCPUs (AMD EPYC).", "r²SCAN+rVV10 relaxation of a slab in our DFT code, 3 runs (72 to 144 atoms): 64 to 403 s each on 16 vCPUs (AMD EPYC, Intel Xeon).", "r²SCAN+rVV10 single point of a slab in our DFT code, 3 runs (72 to 144 atoms): 53 to 249 s each on 16 vCPUs (AMD EPYC)."]}